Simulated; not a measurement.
{"formula": "Mn4Al11", "space_group": "P-1", "property": "Bader charges", "method": {"name": "r²SCAN, with Bader's analysis of an all-electron density by linearised augmented plane waves (LAPW), on the structure that was relaxed by PAW", "program": "The DFT code, after a first analysis in the DFT code", "known_error": "LAPW is used since a transition metal here has several Al neighbours, and the boundary between them is sensitive to the density near Al. We give no figure for LAPW's own error, and these values are for one functional, one volume and one k-mesh, and for its default basis. The DFT code warns that the density near some atoms is so flat that even a small error or strain could create a maximum there, and change an atom's charge by over 1 e."}, "notes": ["Sites are numbered by element in the order of the structure's list, and are given only where an element's atoms differ by 0.05 e or more.", "A Bader charge is not an oxidation state: in a salt it's usually smaller, and in an alloy it also counts how the atoms share the space.", "Our own script averages the atoms' charges, and gives any maximum of the density on a bond between two like atoms of a non-metal or metalloid to those atoms.", "Electrons between the atoms, as in an electride, count as an atom's unless the density has a maximum there.", "The remaining notes are on the crystal's structure and ground state.", "r²SCAN can give a metal moments that are too large, or that the real one lacks, and can choose the wrong order."], "structure": {"cell": {"a": 5.006, "b": 5.099, "c": 8.804, "alpha": 74.71, "beta": 87.98, "gamma": 79.9}, "sites": [["Mn", "2i", 0.3235, 0.8636, 0.5968], ["Mn", "2i", 0.3372, 0.6108, 0.1287], ["Al", "1a", 0, 0, 0], ["Al", "2i", 0.0659, 0.8442, 0.3179], ["Al", "2i", 0.154, 0.541, 0.8735], ["Al", "2i", 0.1602, 0.3003, 0.3778], ["Al", "2i", 0.4142, 0.3419, 0.6314], ["Al", "2i", 0.4764, 0.1054, 0.1274]], "relaxed_in": "r²SCAN", "starting_structure": "a measured one from the Crystallography Open Database"}, "values": {"mean_charges_e": {"Mn": -2.47, "Al": 0.9}, "charges_of_unlike_sites_e": {"Mn1": -1.54, "Mn2": -3.39, "Al1": 1.21, "Al2": 0.87, "Al3": 1.05, "Al4": 0.65, "Al5": 0.81, "Al6": 0.95}, "mean_basin_volumes_Å3": {"Mn": 23.2, "Al": 11.0}}, "ground_state": {"method": "r²SCAN", "program": "dft", "energy_above_hull_meV_per_atom": 9, "magnetic_order": "ferrimagnetic"}, "notes_on_the_results": {"notes": ["No other run in this record confirms LAPW's figures.", "The LAPW run was spin-polarised, and its cell of 15 atoms ended with an absolute magnetisation of 10.85 μB, for the first analysis's 10.79."]}, "run_times": {"this_property": ["r²SCAN single point with Bader charges (15 atoms, 480 k-points, spin-polarised): 2.0 min on 16 vCPUs (AMD EPYC).", "r²SCAN all-electron LAPW single point with Bader charges (15 atoms, 480 k-points, spin-polarised): 6.3 min on 16 vCPUs (Intel Xeon).", "Together these used 2.2 vCPU-hours."]}}